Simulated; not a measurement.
{"series": "Guests making the same hops into vacancies of amorphous Ru₅₀Ta₅₀, in which only the guest changes", "guest": "Rh", "host": "amorphous Ru₅₀Ta₅₀", "what": "One Rh atom on a site of Ru or Ta, hopping into a vacancy of that site's element beside it. A real glass needn't diffuse by vacancies, which can close up, above all when it's warm.", "method": "Plane-wave PAW DFT in our DFT code, in neutral cells at the host's own lattice, with a Gaussian smearing of 0.1 eV and no vibrational terms. r²SCAN relaxed the atoms to about 0.025 eV/Å, and ran climbing-image elastic bands to 0.06, at the one k-point (¼, ¼, ¼) and without the program's default test that a top has only one unstable direction. Its energies are single points with a search for lower electronic states, on a shifted 2×2×2 mesh, with a smooth cutoff centred on 510 eV, and are extrapolated to no smearing. PBEsol and RPBE have the same structures, scaled to the host's volume in that functional, with no relaxation or search of their own, so a very low barrier can come out negative. They start from r²SCAN's state, or for a foreign guest from V to Ni afresh, with a moment on it.", "search": "The learned potential PET-MAD-S 1.6 tried 24 random vacancies, each with up to three of its nearest like atoms. 15 stayed open at both ends of a hop with a barrier, and each took its easiest such hop. r²SCAN ran 12 of them for the host's own atom, and these are among those that it confirmed. So they aren't a fair sample of all its sites, and probably favour that atom over a guest. A guest starts from that atom's band. The potential also relaxed three bowed paths for it, and r²SCAN ran the lowest that went another way, if that was about as low. Other neighbours' hops, and the vacancy's way back round the guest, weren't tried.", "definitions": "The substitution energy is that of exchanging a host atom for the guest, with both elements as reservoirs. It and the binding count from any lower state to which the host relaxed once its atom was put back (host_settled_by_eV). A vacancy's formation energy is against its own element too. The binding is positive where the guest makes the vacancy cheaper to form. The barrier is the path's top over its start. The activation over the host's own atom is the guest's barrier, less that atom's on the same hop and less the binding. An element's reference is its crystal, relaxed in each functional: face-centred cubic Rh; hexagonal close-packed Ru; body-centred cubic Ta. A rate is (kT/h) exp(−barrier/kT), with that prefactor assumed, for a guest that is already at the start. It ignores the hop back, and so is no rate of diffusion. Neighbours lie within 0.45 Å of the sum of the two covalent radii. Charges and volumes are Bader's, and are null where the program warned of unstable basins at or beside the guest, and for Be, whose charges proved erratic. Moments are Hirshfeld's, and in a host that is otherwise no magnet a small one on the cell alone may be an artefact. atoms_near lists those within 3.6 Å of the guest, by their x, y and z from it in Å. band is at the one k-point, and gives each image's distance of the guest from its start in Å, and its energy in eV. Of the other bands, an unfinished one was usually stopped as too high, so its top is no saddle, and one to no well ends under 0.05 eV below its top. band's_warnings are the program's own codes. estimated_change_at_a_relaxed_volume_eV comes from the pressures and the bulk modulus, and isn't included in any value.", "lab_check": "This missed its check. In 14 cases in glasses of metals alone, changes between guests in the main method's mean activation over the host's own atom were set against those in measured activation energies of diffusion (Hahn et al., 1987; Dörner and Mehrer, 1991; Sharma et al., 1994; Faupel et al., 2003). They were off by a mean of 0.28 eV, or 99% of their measured size, and 3 of the 6 over 0.3 eV had the right sign. No barrier, binding, substitution energy or vacancy's energy was checked by itself.", "known_errors": "Sites differ, and one guest's barriers in one host scatter by a median 60% of their mean. A missed path leaves a barrier too high. Twice as many bowed paths from another seed moved 48 barriers by a mean of 0.000 eV (0.0% of their mean size). Going from the one k-point to the mesh moved 1309 barriers of voids and vacancies by a mean of 0.05 eV (5% of their mean size), and a 3×3×3 mesh then moved 16 voids' barriers by a mean of 0.02 eV (1% of their mean size). VASP's r²SCAN, on the same structures, differed from 23 barriers by a mean of 0.005 eV (0.5% of their mean size). The test of a top's order left 13 voids' barriers unchanged, 12 of them in metallic glasses. Three more, in trial cells of nitrides, gave no comparison, as the repeat found a lower start. No larger cell was tried.", "the_host": {"cells": "3 periodic cells with no surface, chosen from four or five for a low energy and no strong Bragg peak, though so small a cell can be partly ordered or demixed. Learned potentials quenched them from the melt (NEP89, under 1 GPa, at about 9 K/ps; PET-MAD-S 1.6 at about 60 and 70 K/ps). The learned PET-MAD-S 1.6 annealed each briefly and kept whichever of 550 or more local disturbances, swaps of unlike atoms among them, lowered it, and r²SCAN relaxed it to about zero stress. Such a glass can still settle further, and a deposited film can be more porous, less pure or crystalline.", "atoms_in_a_cell": {"Ru": 50, "Ta": 50}, "in_r²SCAN_without_spin": {"density_g_cm3": 14.5, "one_cell's_rough_bulk_modulus_GPa": 250, "states_at_the_Fermi_level_per_eV_and_atom": 0.72, "mean_Bader_charges_e": {"Ru": -1.0, "Ta": 1.0}}}, "over_the_hops": {"on_Ru_sites": {"substitution_energy_eV": {"count": 2, "mean": {"r²SCAN": -0.43, "PBEsol": -0.45, "RPBE": -0.41}, "r²SCAN's_range": [-0.48, -0.39], "r²SCAN's_standard_error": 0.04, "methods'_agreement_beyond_0.05_eV": {"on_each_member's_sign": {"agree": 2, "disagree": 0}, "on_each_pair's_order": {"agree": 1, "disagree": 0}}}, "binding_to_the_vacancy_eV": {"count": 2, "mean": {"r²SCAN": 0.07, "PBEsol": 0.1, "RPBE": 0.08}, "r²SCAN's_range": [0.03, 0.1], "r²SCAN's_standard_error": 0.03, "methods'_agreement_beyond_0.05_eV": {"on_each_member's_sign": {"agree": 1, "disagree": 0, "too_close_to_tell": 1}, "on_each_pair's_order": {"agree": 1, "disagree": 0}}}, "barrier_eV": {"count": 2, "mean": {"r²SCAN": 0.69, "PBEsol": 0.7, "RPBE": 0.61}, "r²SCAN's_range": [0.28, 1.1], "r²SCAN's_standard_error": 0.41, "methods'_agreement_beyond_0.05_eV": {"on_each_member's_sign": {"agree": 2, "disagree": 0}, "on_each_pair's_order": {"agree": 1, "disagree": 0}}}, "activation_over_the_host's_own_atom_eV": {"count": 2, "mean": {"r²SCAN": -0.08, "PBEsol": -0.06, "RPBE": -0.09}, "r²SCAN's_range": [-0.13, -0.03], "r²SCAN's_standard_error": 0.05, "methods'_agreement_beyond_0.05_eV": {"on_each_member's_sign": {"agree": 1, "disagree": 0, "too_close_to_tell": 1}, "on_each_pair's_order": {"agree": 1, "disagree": 0}}}}, "on_Ta_sites": {"substitution_energy_eV": {"count": 2, "mean": {"r²SCAN": -0.11, "PBEsol": -0.05, "RPBE": -0.11}, "r²SCAN's_range": [-0.6, 0.38], "r²SCAN's_standard_error": 0.49, "methods'_agreement_beyond_0.05_eV": {"on_each_member's_sign": {"agree": 2, "disagree": 0}, "on_each_pair's_order": {"agree": 1, "disagree": 0}}}, "binding_to_the_vacancy_eV": {"count": 2, "mean": {"r²SCAN": -0.05, "PBEsol": -0.09, "RPBE": -0.04}, "r²SCAN's_range": [-0.1, 0.01], "r²SCAN's_standard_error": 0.05, "methods'_agreement_beyond_0.05_eV": {"on_each_member's_sign": {"agree": 1, "disagree": 0, "too_close_to_tell": 1}, "on_each_pair's_order": {"agree": 1, "disagree": 0}}}, "barrier_eV": {"count": 2, "mean": {"r²SCAN": 1.37, "PBEsol": 1.26, "RPBE": 1.27}, "r²SCAN's_range": [1.31, 1.43], "r²SCAN's_standard_error": 0.06, "methods'_agreement_beyond_0.05_eV": {"on_each_member's_sign": {"agree": 2, "disagree": 0}, "on_each_pair's_order": {"agree": 1, "disagree": 0}}}, "activation_over_the_host's_own_atom_eV": {"count": 2, "mean": {"r²SCAN": 0.58, "PBEsol": 0.62, "RPBE": 0.53}, "r²SCAN's_range": [0.24, 0.92], "r²SCAN's_standard_error": 0.34, "methods'_agreement_beyond_0.05_eV": {"on_each_member's_sign": {"agree": 2, "disagree": 0}, "on_each_pair's_order": {"agree": 1, "disagree": 0}}}}}, "hops": [{"hop": 1, "cell": 1, "between_sites_of": "Ru", "barrier_eV": {"r²SCAN": 0.28, "PBEsol": 0.39, "RPBE": 0.28}, "end_over_start_eV": {"r²SCAN": -0.62, "PBEsol": -0.74, "RPBE": -0.65}, "substitution_energy_eV": {"r²SCAN": -0.39, "PBEsol": -0.41, "RPBE": -0.37}, "binding_to_the_vacancy_eV": {"r²SCAN": 0.1, "PBEsol": 0.16, "RPBE": 0.12}, "activation_over_the_host's_own_atom_eV": {"r²SCAN": -0.03, "PBEsol": -0.01, "RPBE": -0.04}, "barrier_of_the_host's_own_atom_eV": {"r²SCAN": 0.21, "PBEsol": 0.24, "RPBE": 0.19}, "vacancy's_formation_energy_with_no_guest_eV": {"r²SCAN": 2.15, "PBEsol": 2.3, "RPBE": 2.03}, "barrier_in_VASP_on_the_same_structures_eV": {"r²SCAN": 0.27}, "log10_of_the_hop's_rate_per_s": {"100 °C": {"r²SCAN": 9.2, "PBEsol": 7.7, "RPBE": 9.2, "spread": 1.5}, "400 °C": {"r²SCAN": 11.1, "PBEsol": 10.3, "RPBE": 11.1, "spread": 0.8}}, "in_r²SCAN": {"with_no_vacancy": {"distance_from_the_site_Å": 0.1, "neighbours": {"Ru": {"count": 6, "shortest_Å": 2.6, "mean_Å": 2.8}, "Ta": {"count": 6, "shortest_Å": 2.49, "mean_Å": 2.76}}, "charge_e": -1.01, "volume_Å³": 16.6, "moment_μB": 0.0}, "at_the_start": {"neighbours": {"Ru": {"count": 5, "shortest_Å": 2.6, "mean_Å": 2.86}, "Ta": {"count": 6, "shortest_Å": 2.43, "mean_Å": 2.77}}, "charge_e": -1.0, "volume_Å³": 18.3, "moment_μB": 0.0, "atoms_near": "Ta 0.14 2.24 0.94; Ru -1.92 -1.41 -1.04; Ta 1.53 -0.79 1.98; Ru 2.24 -1.27 -0.93; Ta 1.69 1.50 -1.63; Ru -1.19 -2.01 1.58; Ta 0.01 -0.98 -2.70; Ta -2.61 0.54 1.11; Ru 2.69 1.20 0.69; Ta 0.15 -3.02 -0.31; Ru -0.62 0.32 3.04"}, "at_the_top": {"neighbours": {"Ru": {"count": 4, "shortest_Å": 2.58, "mean_Å": 2.99}, "Ta": {"count": 8, "shortest_Å": 2.42, "mean_Å": 2.98}}, "charge_e": -0.99, "volume_Å³": 19.5, "moment_μB": 0.0, "atoms_near": "Ta 0.59 1.74 1.58; Ru -1.55 -2.00 -0.50; Ta 2.15 1.09 -1.10; Ta 0.44 -1.45 -2.25; Ta -2.33 0.17 1.70; Ru 2.51 -1.57 -0.36; Ta -0.31 1.52 -2.72; Ta 1.81 -1.06 2.33; Ru 0.49 3.02 -0.89; Ru -0.83 -2.27 2.10; Ta 0.52 -3.37 0.23; Ta -2.54 -0.19 -2.40; Ru 3.20 0.90 1.20; Ru -1.56 3.07 0.88"}, "moving_most_across_the_top": "the guest", "at_the_end": {"neighbours": {"Ru": {"count": 5, "shortest_Å": 2.68, "mean_Å": 2.93}, "Ta": {"count": 6, "shortest_Å": 2.54, "mean_Å": 2.81}}, "charge_e": -1.07, "volume_Å³": 19.0, "moment_μB": 0.0}, "jump_Å": 2.29, "neighbours_left_behind": 6, "other_atoms_that_moved_over_1_Å": [], "band": [[0.0, 0.0], [0.2, 0.08], [0.8, 0.29], [1.3, -0.06], [1.9, -0.45], [2.1, -0.53], [2.3, -0.59]], "moved_with_spin": false, "rise_in_the_cell's_pressure_from_start_to_top_GPa": 0.1, "estimated_change_at_a_relaxed_volume_eV": {"barrier": 0.0}}}, {"hop": 2, "cell": 1, "between_sites_of": "Ta", "barrier_eV": {"r²SCAN": 1.31, "PBEsol": 1.19, "RPBE": 1.22}, "end_over_start_eV": {"r²SCAN": -0.03, "PBEsol": -0.14, "RPBE": -0.04}, "substitution_energy_eV": {"r²SCAN": -0.6, "PBEsol": -0.49, "RPBE": -0.55}, "binding_to_the_vacancy_eV": {"r²SCAN": -0.1, "PBEsol": -0.15, "RPBE": -0.08}, "activation_over_the_host's_own_atom_eV": {"r²SCAN": 0.92, "PBEsol": 0.87, "RPBE": 0.81}, "barrier_of_the_host's_own_atom_eV": {"r²SCAN": 0.49, "PBEsol": 0.47, "RPBE": 0.48}, "vacancy's_formation_energy_with_no_guest_eV": {"r²SCAN": 2.5, "PBEsol": 2.61, "RPBE": 2.3}, "log10_of_the_hop's_rate_per_s": {"100 °C": {"r²SCAN": -4.8, "PBEsol": -3.2, "RPBE": -3.5, "spread": 1.6}, "400 °C": {"r²SCAN": 3.4, "PBEsol": 4.2, "RPBE": 4.0, "spread": 0.8}}, "in_r²SCAN": {"with_no_vacancy": {"distance_from_the_site_Å": 0.1, "neighbours": {"Ru": {"count": 6, "shortest_Å": 2.76, "mean_Å": 2.91}, "Ta": {"count": 7, "shortest_Å": 2.54, "mean_Å": 2.94}}, "charge_e": -0.86, "volume_Å³": 17.7, "moment_μB": 0.0}, "at_the_start": {"neighbours": {"Ru": {"count": 7, "shortest_Å": 2.76, "mean_Å": 2.94}, "Ta": {"count": 6, "shortest_Å": 2.53, "mean_Å": 2.88}}, "charge_e": -0.82, "volume_Å³": 18.0, "moment_μB": 0.0, "atoms_near": "Ta 1.59 -0.50 -1.90; Ta -1.23 0.78 2.10; Ru -1.88 2.00 -0.27; Ru -2.70 -0.54 0.17; Ru 1.37 -2.45 -0.08; Ta -1.09 -2.51 0.96; Ru 2.27 1.87 0.38; Ta 0.28 2.25 -1.92; Ru -1.08 -2.15 -1.77; Ru 0.36 -1.32 2.66; Ta -1.69 0.16 -2.50; Ta 0.27 3.23 0.67; Ru 3.29 -0.39 0.03"}, "at_the_top": {"neighbours": {"Ru": {"count": 5, "shortest_Å": 2.49, "mean_Å": 2.72}, "Ta": {"count": 5, "shortest_Å": 2.54, "mean_Å": 3.05}}, "charge_e": -0.66, "volume_Å³": 18.9, "moment_μB": 0.0, "atoms_near": "Ru -0.57 -1.68 1.75; Ta -2.32 0.77 0.72; Ru 1.30 2.07 -0.87; Ta -0.05 -0.25 -2.66; Ru 2.37 -0.21 -1.39; Ru 0.33 -2.44 -1.29; Ru -0.29 2.32 1.81; Ta -2.08 -2.43 -0.23; Ta 2.50 -2.26 0.29; Ta -0.77 3.32 -0.62; Ta -0.72 0.42 3.50"}, "moving_most_across_the_top": "the guest", "at_the_end": {"neighbours": {"Ru": {"count": 7, "shortest_Å": 2.55, "mean_Å": 2.79}, "Ta": {"count": 5, "shortest_Å": 2.62, "mean_Å": 3.06}}, "charge_e": -0.56, "volume_Å³": 17.4, "moment_μB": 0.0}, "jump_Å": 3.24, "neighbours_left_behind": 9, "other_atoms_that_moved_over_1_Å": [], "band": [[0.0, 0.0], [0.0, 0.01], [1.1, 0.96], [1.6, 1.39], [2.3, 1.1], [2.9, 0.48], [3.3, 0.26], [3.3, 0.35], [3.2, 0.0]], "moved_with_spin": false, "rise_in_the_cell's_pressure_from_start_to_top_GPa": -0.09, "estimated_change_at_a_relaxed_volume_eV": {"barrier": -0.01}}}, {"hop": 3, "cell": 2, "between_sites_of": "Ru", "barrier_eV": {"r²SCAN": 1.1, "PBEsol": 1.02, "RPBE": 0.94}, "end_over_start_eV": {"r²SCAN": 0.11, "PBEsol": 0.19, "RPBE": 0.14}, "substitution_energy_eV": {"r²SCAN": -0.48, "PBEsol": -0.49, "RPBE": -0.45}, "binding_to_the_vacancy_eV": {"r²SCAN": 0.03, "PBEsol": 0.04, "RPBE": 0.04}, "activation_over_the_host's_own_atom_eV": {"r²SCAN": -0.13, "PBEsol": -0.1, "RPBE": -0.14}, "barrier_of_the_host's_own_atom_eV": {"r²SCAN": 1.19, "PBEsol": 1.08, "RPBE": 1.04}, "vacancy's_formation_energy_with_no_guest_eV": {"r²SCAN": 2.29, "PBEsol": 2.21, "RPBE": 2.06}, "log10_of_the_hop's_rate_per_s": {"100 °C": {"r²SCAN": -2.0, "PBEsol": -0.9, "RPBE": 0.2, "spread": 2.2}, "400 °C": {"r²SCAN": 4.9, "PBEsol": 5.5, "RPBE": 6.1, "spread": 1.2}}, "in_r²SCAN": {"with_no_vacancy": {"distance_from_the_site_Å": 0.0, "neighbours": {"Ru": {"count": 5, "shortest_Å": 2.59, "mean_Å": 2.72}, "Ta": {"count": 7, "shortest_Å": 2.71, "mean_Å": 2.86}}, "charge_e": -0.98, "volume_Å³": 17.0, "moment_μB": 0.0}, "at_the_start": {"neighbours": {"Ru": {"count": 4, "shortest_Å": 2.68, "mean_Å": 2.76}, "Ta": {"count": 7, "shortest_Å": 2.65, "mean_Å": 2.83}}, "charge_e": -1.09, "volume_Å³": 18.6, "moment_μB": 0.0, "atoms_near": "Ta 2.39 0.98 0.58; Ru -0.02 0.13 2.68; Ru -0.77 -0.95 -2.45; Ta 0.63 -2.53 -0.87; Ta -2.54 -0.95 -0.47; Ta -1.95 1.56 1.18; Ru -1.86 1.44 -1.46; Ta 0.20 2.82 -0.33; Ru 1.81 -1.64 1.49; Ta 0.96 1.13 -2.58; Ta -0.88 -2.42 1.65"}, "at_the_top": {"neighbours": {"Ru": {"count": 4, "shortest_Å": 2.76, "mean_Å": 2.87}, "Ta": {"count": 5, "shortest_Å": 2.54, "mean_Å": 2.8}}, "charge_e": -0.82, "volume_Å³": 19.3, "moment_μB": 0.0, "atoms_near": "Ta -0.26 1.33 -2.15; Ta 1.43 1.25 1.69; Ta -0.61 -2.57 -0.15; Ru -2.06 -0.78 -1.67; Ru 0.81 -1.61 2.11; Ru -1.07 0.33 2.70; Ta -0.86 2.81 0.45; Ru 1.75 2.35 -0.73; Ta 2.27 -2.36 -0.30; Ru -2.93 1.62 -0.64; Ru 0.10 -2.45 -2.63"}, "moving_most_across_the_top": "the guest", "at_the_end": {"neighbours": {"Ru": {"count": 5, "shortest_Å": 2.85, "mean_Å": 3.0}, "Ta": {"count": 8, "shortest_Å": 2.62, "mean_Å": 2.92}}, "charge_e": -1.05, "volume_Å³": 19.0, "moment_μB": 0.0}, "jump_Å": 2.88, "neighbours_left_behind": 6, "other_atoms_that_moved_over_1_Å": [], "band": [[0.0, 0.0], [0.2, 0.15], [0.7, 0.61], [1.4, 1.08], [2.2, 0.76], [2.5, 0.47], [2.9, 0.34], [3.0, 0.2], [3.0, 0.3], [3.0, 0.02], [2.9, -0.07]], "moved_with_spin": false, "rise_in_the_cell's_pressure_from_start_to_top_GPa": -0.15, "estimated_change_at_a_relaxed_volume_eV": {"barrier": -0.01}}}, {"hop": 4, "cell": 3, "between_sites_of": "Ta", "barrier_eV": {"r²SCAN": 1.43, "PBEsol": 1.33, "RPBE": 1.32}, "end_over_start_eV": {"r²SCAN": -0.01, "PBEsol": -0.23, "RPBE": -0.02}, "substitution_energy_eV": {"r²SCAN": 0.38, "PBEsol": 0.38, "RPBE": 0.34}, "binding_to_the_vacancy_eV": {"r²SCAN": 0.01, "PBEsol": -0.04, "RPBE": 0.0}, "activation_over_the_host's_own_atom_eV": {"r²SCAN": 0.24, "PBEsol": 0.36, "RPBE": 0.24}, "barrier_of_the_host's_own_atom_eV": {"r²SCAN": 1.18, "PBEsol": 1.02, "RPBE": 1.07}, "vacancy's_formation_energy_with_no_guest_eV": {"r²SCAN": 3.33, "PBEsol": 3.53, "RPBE": 3.11}, "log10_of_the_hop's_rate_per_s": {"100 °C": {"r²SCAN": -6.4, "PBEsol": -5.1, "RPBE": -4.9, "spread": 1.5}, "400 °C": {"r²SCAN": 2.4, "PBEsol": 3.2, "RPBE": 3.3, "spread": 0.9}}, "in_r²SCAN": {"with_no_vacancy": {"distance_from_the_site_Å": 0.3, "neighbours": {"Ru": {"count": 9, "shortest_Å": 2.67, "mean_Å": 2.89}, "Ta": {"count": 6, "shortest_Å": 2.57, "mean_Å": 3.13}}, "charge_e": -0.53, "volume_Å³": 16.8, "moment_μB": 0.0}, "at_the_start": {"neighbours": {"Ru": {"count": 8, "shortest_Å": 2.65, "mean_Å": 2.84}, "Ta": {"count": 5, "shortest_Å": 2.58, "mean_Å": 3.03}}, "charge_e": -0.57, "volume_Å³": 17.3, "moment_μB": 0.0, "atoms_near": "Ta 1.33 -0.28 2.20; Ru 0.94 0.29 -2.46; Ru -1.51 2.25 0.03; Ru -2.65 -0.08 0.81; Ru 0.57 -2.18 -1.72; Ru 0.74 -2.58 0.97; Ru -2.20 -0.93 -1.60; Ta 2.64 -1.18 -0.49; Ru 2.65 1.30 -0.03; Ru -1.09 1.17 2.57; Ta 0.79 2.53 1.63; Ta -1.56 1.40 -2.50; Ta 0.96 2.79 -1.42; Ru -1.59 -1.72 2.63"}, "at_the_top": {"neighbours": {"Ru": {"count": 6, "shortest_Å": 2.49, "mean_Å": 2.71}, "Ta": {"count": 3, "shortest_Å": 2.56, "mean_Å": 3.15}}, "charge_e": -0.43, "volume_Å³": 18.4, "moment_μB": 0.0, "atoms_near": "Ru 2.12 -1.25 0.41; Ru -1.99 1.51 0.45; Ru -1.07 -0.20 2.30; Ta 1.87 1.30 1.18; Ru -1.26 0.85 -2.13; Ru 1.51 -0.71 -2.29; Ru 1.46 1.89 -2.20; Ta 1.09 -3.06 -1.10; Ta 0.68 -2.69 2.07; Ru -0.37 3.44 -0.53; Ru -0.28 2.79 2.15"}, "moving_most_across_the_top": "the guest", "at_the_end": {"neighbours": {"Ru": {"count": 8, "shortest_Å": 2.58, "mean_Å": 2.83}, "Ta": {"count": 5, "shortest_Å": 2.84, "mean_Å": 3.09}}, "charge_e": -0.45, "volume_Å³": 17.2, "moment_μB": 0.0}, "jump_Å": 3.52, "neighbours_left_behind": 10, "other_atoms_that_moved_over_1_Å": [], "band": [[0.0, 0.0], [0.4, 0.25], [1.0, 0.89], [1.9, 1.44], [3.0, 0.6], [3.4, -0.15], [3.5, 0.17], [3.5, 0.01]], "band's_warnings": ["neb_end_point"], "moved_with_spin": false, "rise_in_the_cell's_pressure_from_start_to_top_GPa": -0.2, "estimated_change_at_a_relaxed_volume_eV": {"barrier": -0.01}}}], "run_times": ["r²SCAN relaxations and elastic bands in our DFT code, for a hop into a vacancy, 8 runs (99 atoms): 35 to 75 s each on one H200.", "searches for lower electronic states, and single points in r²SCAN, PBEsol and RPBE, in our DFT code, 15 runs (99 to 100 atoms): 46 to 178 s each on one H200.", "a search for paths on the learned potential PET-MAD-S 1.6, 4 runs (99 atoms): 892 to 1,141 s each on 4 vCPUs (AMD EPYC).", "r²SCAN relaxations in our DFT code, of a guest on the host's site, 4 runs (100 atoms): 281 to 376 s each on 8 vCPUs (AMD EPYC).", "r²SCAN relaxation of an element's crystal in our DFT code, 3 runs (1 to 2 atoms): 9 to 12 s each on 8 vCPUs (AMD EPYC).", "PBEsol relaxation of an element's crystal in our DFT code, 3 runs (1 to 2 atoms): 7 to 9 s each on 8 vCPUs (AMD EPYC).", "RPBE relaxation of an element's crystal in our DFT code, 3 runs (1 to 2 atoms): 8 to 9 s each on 8 vCPUs (AMD EPYC)."]}